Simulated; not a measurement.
{"formula": "Ag9Si2O8(NO3)", "space_group": "P1", "property": "elastic stiffness", "method": {"name": "r²SCAN, from the stresses under strains of about 1% with the atoms relaxed, at 0 K", "program": "dft", "known_error": "In our tests of r²SCAN on semiconductors and insulators without moments, the bulk modulus was typically 6% from the measured one (167 crystals), and the shear modulus 4%, mostly too high (57)."}, "notes": ["The constants are the independent ones, in Voigt's notation, with x along a and y in the plane of a and b.", "The first three moduli are a polycrystal's, as Hill's means of Reuss's and Voigt's bounds, and they give the sound speeds and the Debye temperature. The hydrostatic bulk modulus is a single crystal's, in the limit of zero pressure. The minimum conductivity is Cahill's estimate of what vibrations alone would carry in the same solid fully disordered, at high temperature, and isn't the crystal's.", "An elastically stable crystal can still have unstable vibrations.", "The remaining notes are on the crystal's structure and ground state.", "r²SCAN puts Cu's and Ag's filled d levels too high, so such a compound's gap is typically 0.8 to 1.5 eV too narrow, and can close."], "caution": "The crystal's structure or ground state is in some doubt; see the notes after the results.", "structure": {"cell": {"a": 5.811, "b": 6.733, "c": 8.61, "alpha": 104.43, "beta": 97.02, "gamma": 98.06}, "sites": [["Ag", "1a", 0, 0, 0], ["Ag", "1a", -0.0169, 0.4081, 0.9589], ["Ag", "1a", 0.1524, 0.7298, 0.6265], ["Ag", "1a", 0.252, 0.2239, 0.6318], ["Ag", "1a", 0.2696, 0.8986, 0.3513], ["Ag", "1a", 0.4895, 0.2116, 0.9783], ["Ag", "1a", 0.6951, 0.5005, 0.617], ["Ag", "1a", 0.7213, 0.1755, 0.3201], ["Ag", "1a", 0.8171, 0.6733, 0.3361], ["Si", "1a", 0.2498, 0.3836, 0.2987], ["Si", "1a", 0.7249, 0.0231, 0.6611], ["N", "1a", 0.4943, 0.7156, 0.9903], ["O", "1a", 0.0928, 0.528, 0.2179], ["O", "1a", 0.0981, 0.1461, 0.2607], ["O", "1a", 0.3696, 0.5942, 0.8638], ["O", "1a", 0.3178, 0.4844, 0.4958], ["O", "1a", 0.4805, 0.0311, 0.7378], ["O", "1a", 0.4091, 0.8575, 0.0767], ["O", "1a", 0.4948, 0.3786, 0.2224], ["O", "1a", 0.6576, 0.925, 0.4641], ["O", "1a", 0.7037, 0.6972, 1.0304], ["O", "1a", 0.8786, 0.8759, 0.7414], ["O", "1a", 0.8797, 0.2604, 0.7007]], "relaxed_in": "r²SCAN", "starting_structure": "a calculated one from the Materials Project"}, "values": {"bulk_modulus_GPa": 77.8, "shear_modulus_GPa": 13.8, "young_modulus_GPa": 39.2, "poisson_ratio": 0.42, "elastically_stable": true, "elastic_constants_GPa": {"C11": 106, "C12": 75.1, "C13": 83.9, "C22": 86.1, "C23": 76.4, "C33": 129, "C44": 14.1, "C55": 12.3, "C66": 21.0, "C14": 8.9, "C15": 0.2, "C16": -9.3, "C24": 10.6, "C25": -1.0, "C26": -10.1, "C34": 18.3, "C35": -0.5, "C36": -15.2, "C45": -3.2, "C46": -1.1, "C56": 2.0}, "density_g_per_cm3": 6.34, "hydrostatic_bulk_modulus_GPa": 67.5, "bulk_modulus_bounds_GPa": [67.5, 88.1], "shear_modulus_bounds_GPa": [12.4, 15.2], "universal_anisotropy_index": 1.4, "bulk_over_shear_modulus": 5.62, "young_moduli_along_x_y_z_GPa": [35.0, 28.1, 45.4], "linear_compressibilities_along_x_y_z_per_TPa": [1.45, 9.17, 4.18], "longitudinal_sound_speed_km_per_s": 3.9, "transverse_sound_speed_km_per_s": 1.48, "mean_sound_speed_km_per_s": 1.68, "debye_temperature_K": 208, "minimum_lattice_thermal_conductivity_W_per_m_K": 0.66}, "ground_state": {"method": "r²SCAN", "program": "dft", "energy_above_hull_meV_per_atom": 8, "magnetic_order": "none"}, "notes_on_the_results": {"notes": ["The remaining notes are on the crystal's structure and ground state.", "The crystal's relaxation moved far from the starting structure."]}, "run_times": {"this_property": ["r²SCAN relaxation in a fixed cell for the elastic constants, 10 runs (23 atoms, 168 k-points): from 47 s (3 steps) to 2.5 min (6 steps) on 16 vCPUs, summing to 18 min.", "r²SCAN relaxation in a fixed cell for the elastic constants, 3 runs (23 atoms, 168 k-points): from 7 s (5 steps) to 8 s (6 steps) on one H100 GPU, summing to 23 s.", "r²SCAN single point for the elastic constants (23 atoms, 168 k-points): 85 s on 4 vCPUs (AMD EPYC 9R45).", "Together these used 4.9 vCPU-hours and 23 s of an H100."]}}